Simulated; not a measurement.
{"formula": "Sr2NpS4", "space_group": "Pbam", "property": "magnetic ordering temperature, exchange couplings and magnons", "method": {"name": "r²SCAN+rVV10 fit to collinear orders' energies, with a classical Monte Carlo", "program": "The DFT code and UppASD 6.0.2", "known_error": "Our tests had too few crystals with such spins to give its error."}, "notes": ["These values belong to the calculated collinear order, which may well not be the real one, and another order would have others.", "The couplings are from the energies of collinear orders, with the relaxed crystal held. 13 runs were made, in cells of up to 28 atoms. The k-meshes have 24 to 60 points.", "The Curie–Weiss temperature is much rougher than an ordering temperature, and can have the wrong sign where couplings compete.", "With the same couplings, quantum spins S would have mean-field and Curie–Weiss temperatures (S + 1)/S times as large as these classical ones.", "The remaining notes are on the crystal's structure and ground state.", "A partly filled 5f shell has several states in r²SCAN, and a calculation can end in one that is up to 0.1 eV per atom above the lowest, with another gap and another ranking of the magnetic orders.", "The ground state's moments on neptunium are the spins alone, without the orbital moments that spin–orbit coupling brings. The real moments on neptunium, and their order, may be quite different, or they may vanish.", "r²SCAN puts the filled 5f levels of neptunium too high and the empty ones too low, so the real gap may be much wider than r²SCAN's.", "r²SCAN+rVV10 can choose the wrong magnetic order, or give one to a crystal that really has none."], "caution": "Some of these results are doubtful; see the notes after them.", "values": {"curie_temperature_K": null}, "structure": {"cell": {"a": 7.338, "b": 12.042, "c": 4.188}, "sites": [["Sr", "4g", 0.0866, 0.3175, 0], ["Np", "2b", 0, 0, 0.5], ["S", "4g", 0.2312, 0.0501, 0], ["S", "4h", 0.1295, 0.7955, 0.5]], "relaxed_in": "r²SCAN+rVV10", "starting_structure": "a calculated one from the Alexandria database"}, "ground_state": {"method": "r²SCAN+rVV10", "program": "dft", "energy_above_hull_meV_per_atom": 30, "magnetic_order": "ferromagnetic", "kind_of_order_is_decided_in_this_method": false}, "notes_on_the_results": {"notes": ["The fit is too poor for any of the figures below to be given as a value. Such a misfit comes from couplings of more than two spins, from orbitals that are filled differently in different orders, or from longer couplings than could be fitted.", "They are fitted to E = −Σ J e·e over pairs of unit vectors, so a positive J favours parallel spins. There are 5 couplings, out to 8.4 Å, which take in those of longer bonds. Of the couplings, 4 are too small to tell from none, and taken as none. The fit has no separate term for one bond within that reach, at 8.38 Å, so its coupling is either missing or taken in by others. The model lacks a coupling between spins two steps apart along a row of neighbours, at 8.4 Å, which no order in a merely doubled cell can show. The fit misses the energies by 30 meV per spin, where those energies span 100 meV per spin. The spins are Np 3.0 μB, by the orders' net moments. Spin–orbit coupling is left out, and the functional describes the f moments of Np badly, so what follows may be far from the truth.", "The chief couplings in meV, each with the first atom's number of such neighbours: Np–Np +6.18 (2 at 4.19 Å).", "All of one atom's couplings add up to: Np +12.4 meV.", "In the model this order is stable against every small turn, so no spiral, canting or other order lies lower.", "In a classical Monte Carlo (UppASD) it orders at 1.0 K, against 48 K in mean field. Its couplings of over a twentieth of the strongest join the spins only into chains. The Monte Carlo's figure then rests on what little holds the order together, and on the shape of the sample that was simulated, so it isn't given as a value. Whether and where the real crystal orders would also depend on quantum fluctuations and on the anisotropy, which is left out. The Curie–Weiss temperature is +48 K for these classical spins.", "Magnons, by UppASD's linear spin-wave theory without anisotropy: their band is 16 meV wide, and some spins twist almost freely, at least in one direction, so no stiffness is given for the long waves.", "The remaining notes are on the crystal's structure and ground state.", "The magnetic order is undecided, since the lowest states are too close to rank with confidence.", "The gap depends on the order: in r²SCAN+rVV10 and on the same k-points, another state, with opposed spins and no net moment, has a gap that is 0.13 eV wider."]}, "run_times": {"this_property": ["r²SCAN+rVV10 single point, 13 runs (spin-polarised): from 19 s (14 atoms, 60 k-points) to 2.6 min (28 atoms, 24 k-points) on 16 vCPUs, summing to 17 min.", "UppASD, classical Heisenberg Monte Carlo temperature scan with the model's ground state and spin waves (2 spins and 2 couplings per cell, supercells of some thousands of spins): 24 s on 16 vCPUs (Intel Xeon).", "Together these used 4.7 vCPU-hours."]}}